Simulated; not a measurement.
{"series": "XPS lines: O in place of the N on the dangling bonds in a stack of Al₂O₃ on GaN(0001)", "what_changes": "the site. The atom with the hole differs too, as each member says", "about": "These values are gathered from the members' own records, and the series may have further members that aren't given here. A pair of members is compared in the methods that have both. The methods disagree on it if two put it in opposite orders, each by more than any stated margin, and it's otherwise too close to tell if one is within that margin. Signs are counted likewise. A percentage is null where the mean size is within the margin. Agreement between methods doesn't show that they're right.", "quantities": [{"quantity": "the change that the defect makes in an atom's Ga 2p binding energy, in eV, with the defect in charge 0", "methods_and_checks": ["XPS binding energies by ΔSCF in VASP 6.6.1, with plane waves to 420 eV and PAW potentials, in the screened hybrid HSE06, the meta-GGA r²SCAN and the GGA PBEsol, each self-consistent. A binding energy is the total energy with one core electron taken from one atom, less the ground state's, with the atoms held. The valence electrons relax about the hole. The hole is spherical and has no spin, and the other core electrons are frozen, so there are no multiplets, spin–orbit splittings, satellites or widths. The structures were relaxed beforehand in our DFT code's HSE06. The runs have the one k-point (¼, ¼, ¼). The electron leaves the cell, and the hole's periodic images are removed by this study's own solution of Komsa and Pasquarello's model, with the layers' calculated optical permittivities. That leaves a lone hole at its nearest interface, with the thick layer on each side going on for ever, and with any layer of under 8.5 Å between them as it is. No layer has free carriers. The defect has the lowest form that a search found near its site, from starts that were built by rule or proposed by learned potentials. It's named as it was built, and its bonds show what it became. Only a few of the added and near atoms have a hole. Most near ones were picked for a bond to an added atom or for the largest change of their potential in our DFT code, so they aren't typical. Each charge has the spin that a search for lower electronic states found in our DFT code, and keeps it with the hole. Of the charges that stayed at the defect, those given are up to three that HSE06 has lowest as the Fermi level crosses the gap of GaN, with the one at its top, and the neutral one of a bare O vacancy. None under −4 was tried, and those over +4 only for some impurities and added protons. The defect's own images are removed by that model too, with static permittivities, and its cell is lined up with the clean stack at the far atoms. Each binding energy is calculated as a difference from the same line in a gas. A shift uses no measured value. The valence edge of GaN is its bulk's, at the layer's middle in the clean stack, in each functional's own bands, and a crystal's includes spin–orbit coupling. Its distance from this cell's last filled level is our DFT code's, with r²SCAN's for PBEsol. A measurement from the Fermi level is higher by that level's height over the edge. Against measurements, this study's HSE06 values (r²SCAN's at metals) were off on average by 0.32 eV (28.4%) in 55 shifts of atoms at interfaces or defects (with the right sign in 50 of the 51 of 0.3 eV or more), 0.33 eV (12.1%) in 16 shifts between layers (with the right sign in 16 of the 16 of 0.3 eV or more) and 0.42 eV (42% of a typical shift of 1 eV) in 38 lines counted from another element's or from a metal's Fermi level. Our marks are 25% with nine right signs in ten for each of the first two groups, and 0.5 eV for the third. By those, the first misses. Without GeO₂'s values, whose miss led us to change Ge's PAW file, the first group was 0.29 eV (26.6%) off, and the first misses. 49 more measured values have no calculated one. A measured peak's assignment to a bonding is itself often inferred, and some were measured on another shell, as Ga's and Ge's 3d. Of the shifts in the first two groups, Ga's 6 were 0.39 eV (55%) off, too small. As a test of the frozen core, HSE06's shifts between gas molecules were set against all-electron ΔSCF in PySCF: Ga 2p was, on average over 2 shifts, 0.08 eV (5%) too large. Each value is one atom's, in one small model, and atoms of one bonding differ by a few tenths of an eV in a glass. The core is frozen but for the hole."], "members": [{"member": "a dangling bond on N, backed by three Ga, with O in place of the N (built at H166 and N1), 1.2 Å into the GaN from interface 2: Ga28, bonded to the added O, with bonds to three N and one O", "HSE06": 0.18, "r²SCAN": 0.17, "PBEsol": 0.16}, {"member": "a dangling bond on N, backed by three Ga, with O in place of the N (built at H167 and N4), 1.2 Å into the GaN from interface 2: Ga22, bonded to the added O, with bonds to three N and one O", "HSE06": 0.2, "r²SCAN": 0.19, "PBEsol": 0.17}], "agreement": {"margin": 0.1, "all methods": {"on_each_member's_sign": {"agree": 2, "disagree": 0}, "on_each_pair's_order": {"agree": 0, "disagree": 0, "too_close_to_tell": 1}}, "r²SCAN against HSE06": {"on_each_member's_sign": {"agree": 2, "disagree": 0}, "on_each_pair's_order": {"agree": 0, "disagree": 0, "too_close_to_tell": 1}, "mean_difference": -0.01, "mean_absolute_difference_as_percent_of_the_mean_size": 5.3, "mean_absolute_difference_in_changes_between_members_as_percent_of_their_mean_size": null}, "PBEsol against HSE06": {"on_each_member's_sign": {"agree": 2, "disagree": 0}, "on_each_pair's_order": {"agree": 0, "disagree": 0, "too_close_to_tell": 1}, "mean_difference": -0.025, "mean_absolute_difference_as_percent_of_the_mean_size": 13.2, "mean_absolute_difference_in_changes_between_members_as_percent_of_their_mean_size": null}}}, {"quantity": "the change that the defect makes in an atom's O 1s binding energy, in eV, with the defect in charge 0", "methods_and_checks": ["XPS binding energies by ΔSCF in VASP 6.6.1, with plane waves to 420 eV and PAW potentials, in the screened hybrid HSE06, the meta-GGA r²SCAN and the GGA PBEsol, each self-consistent. A binding energy is the total energy with one core electron taken from one atom, less the ground state's, with the atoms held. The valence electrons relax about the hole. The hole is spherical and has no spin, and the other core electrons are frozen, so there are no multiplets, spin–orbit splittings, satellites or widths. The structures were relaxed beforehand in our DFT code's HSE06. The runs have the one k-point (¼, ¼, ¼). The electron leaves the cell, and the hole's periodic images are removed by this study's own solution of Komsa and Pasquarello's model, with the layers' calculated optical permittivities. That leaves a lone hole at its nearest interface, with the thick layer on each side going on for ever, and with any layer of under 8.5 Å between them as it is. No layer has free carriers. The defect has the lowest form that a search found near its site, from starts that were built by rule or proposed by learned potentials. It's named as it was built, and its bonds show what it became. Only a few of the added and near atoms have a hole. Most near ones were picked for a bond to an added atom or for the largest change of their potential in our DFT code, so they aren't typical. Each charge has the spin that a search for lower electronic states found in our DFT code, and keeps it with the hole. Of the charges that stayed at the defect, those given are up to three that HSE06 has lowest as the Fermi level crosses the gap of GaN, with the one at its top, and the neutral one of a bare O vacancy. None under −4 was tried, and those over +4 only for some impurities and added protons. The defect's own images are removed by that model too, with static permittivities, and its cell is lined up with the clean stack at the far atoms. Each binding energy is calculated as a difference from the same line in a gas, and put on an absolute scale by the measured O 1s at 539.9 eV in H₂O (as given in Huang, J. Chem. Theory Comput., 20, 7990, 2024). A shift uses no measured value. The valence edge of GaN is its bulk's, at the layer's middle in the clean stack, in each functional's own bands, and a crystal's includes spin–orbit coupling. Its distance from this cell's last filled level is our DFT code's, with r²SCAN's for PBEsol. A measurement from the Fermi level is higher by that level's height over the edge. Against measurements, this study's HSE06 values (r²SCAN's at metals) were off on average by 0.32 eV (28.4%) in 55 shifts of atoms at interfaces or defects (with the right sign in 50 of the 51 of 0.3 eV or more), 0.33 eV (12.1%) in 16 shifts between layers (with the right sign in 16 of the 16 of 0.3 eV or more) and 0.42 eV (42% of a typical shift of 1 eV) in 38 lines counted from another element's or from a metal's Fermi level. Our marks are 25% with nine right signs in ten for each of the first two groups, and 0.5 eV for the third. By those, the first misses. Without GeO₂'s values, whose miss led us to change Ge's PAW file, the first group was 0.29 eV (26.6%) off, and the first misses. 49 more measured values have no calculated one. A measured peak's assignment to a bonding is itself often inferred, and some were measured on another shell, as Ga's and Ge's 3d. Of the shifts in the first two groups, O's 12 were 0.50 eV (32.1%) off. As a test of the frozen core, HSE06's shifts between gas molecules were set against all-electron ΔSCF in PySCF: O 1s was, on average over 15 shifts, 0.02 eV (1%) off. Each value is one atom's, in one small model, and atoms of one bonding differ by a few tenths of an eV in a glass. The core is frozen but for the hole."], "members": [{"member": "a dangling bond on N, backed by three Ga, with O in place of the N (built at H166 and N1), 1.2 Å into the GaN from interface 2: O210, 3.5 Å from the defect's centre, with bonds to three Al", "HSE06": -0.05, "r²SCAN": -0.05, "PBEsol": -0.05}, {"member": "a dangling bond on N, backed by three Ga, with O in place of the N (built at H167 and N4), 1.2 Å into the GaN from interface 2: O242, 3.4 Å from the defect's centre, with bonds to three Al", "HSE06": -0.07, "r²SCAN": -0.07, "PBEsol": -0.08}], "agreement": {"margin": 0.1, "all methods": {"on_each_member's_sign": {"agree": 0, "disagree": 0, "too_close_to_tell": 2}, "on_each_pair's_order": {"agree": 0, "disagree": 0, "too_close_to_tell": 1}}, "r²SCAN against HSE06": {"on_each_member's_sign": {"agree": 0, "disagree": 0, "too_close_to_tell": 2}, "on_each_pair's_order": {"agree": 0, "disagree": 0, "too_close_to_tell": 1}, "mean_difference": 0.0, "mean_absolute_difference_as_percent_of_the_mean_size": null, "mean_absolute_difference_in_changes_between_members_as_percent_of_their_mean_size": null}, "PBEsol against HSE06": {"on_each_member's_sign": {"agree": 0, "disagree": 0, "too_close_to_tell": 2}, "on_each_pair's_order": {"agree": 0, "disagree": 0, "too_close_to_tell": 1}, "mean_difference": -0.005, "mean_absolute_difference_as_percent_of_the_mean_size": null, "mean_absolute_difference_in_changes_between_members_as_percent_of_their_mean_size": null}}}, {"quantity": "the added atom's O 1s binding energy from the valence edge of GaN, in eV, with the defect in charge 0", "methods_and_checks": ["XPS binding energies by ΔSCF in VASP 6.6.1, with plane waves to 420 eV and PAW potentials, in the screened hybrid HSE06, the meta-GGA r²SCAN and the GGA PBEsol, each self-consistent. A binding energy is the total energy with one core electron taken from one atom, less the ground state's, with the atoms held. The valence electrons relax about the hole. The hole is spherical and has no spin, and the other core electrons are frozen, so there are no multiplets, spin–orbit splittings, satellites or widths. The structures were relaxed beforehand in our DFT code's HSE06. The runs have the one k-point (¼, ¼, ¼). The electron leaves the cell, and the hole's periodic images are removed by this study's own solution of Komsa and Pasquarello's model, with the layers' calculated optical permittivities. That leaves a lone hole at its nearest interface, with the thick layer on each side going on for ever, and with any layer of under 8.5 Å between them as it is. No layer has free carriers. The defect has the lowest form that a search found near its site, from starts that were built by rule or proposed by learned potentials. It's named as it was built, and its bonds show what it became. Only a few of the added and near atoms have a hole. Most near ones were picked for a bond to an added atom or for the largest change of their potential in our DFT code, so they aren't typical. Each charge has the spin that a search for lower electronic states found in our DFT code, and keeps it with the hole. Of the charges that stayed at the defect, those given are up to three that HSE06 has lowest as the Fermi level crosses the gap of GaN, with the one at its top, and the neutral one of a bare O vacancy. None under −4 was tried, and those over +4 only for some impurities and added protons. The defect's own images are removed by that model too, with static permittivities, and its cell is lined up with the clean stack at the far atoms. Each binding energy is calculated as a difference from the same line in a gas, and put on an absolute scale by the measured O 1s at 539.9 eV in H₂O (as given in Huang, J. Chem. Theory Comput., 20, 7990, 2024). A shift uses no measured value. The valence edge of GaN is its bulk's, at the layer's middle in the clean stack, in each functional's own bands, and a crystal's includes spin–orbit coupling. Its distance from this cell's last filled level is our DFT code's, with r²SCAN's for PBEsol. A measurement from the Fermi level is higher by that level's height over the edge. Against measurements, this study's HSE06 values (r²SCAN's at metals) were off on average by 0.32 eV (28.4%) in 55 shifts of atoms at interfaces or defects (with the right sign in 50 of the 51 of 0.3 eV or more), 0.33 eV (12.1%) in 16 shifts between layers (with the right sign in 16 of the 16 of 0.3 eV or more) and 0.42 eV (42% of a typical shift of 1 eV) in 38 lines counted from another element's or from a metal's Fermi level. Our marks are 25% with nine right signs in ten for each of the first two groups, and 0.5 eV for the third. By those, the first misses. Without GeO₂'s values, whose miss led us to change Ge's PAW file, the first group was 0.29 eV (26.6%) off, and the first misses. 49 more measured values have no calculated one. A measured peak's assignment to a bonding is itself often inferred, and some were measured on another shell, as Ga's and Ge's 3d. Of the shifts in the first two groups, O's 12 were 0.50 eV (32.1%) off. As a test of the frozen core, HSE06's shifts between gas molecules were set against all-electron ΔSCF in PySCF: O 1s was, on average over 15 shifts, 0.02 eV (1%) off. Each value is one atom's, in one small model, and atoms of one bonding differ by a few tenths of an eV in a glass. The core is frozen but for the hole."], "members": [{"member": "a dangling bond on N, backed by three Ga, with O in place of the N (built at H166 and N1), 1.2 Å into the GaN from interface 2: O286, added, with bonds to three Ga", "HSE06": 529.18, "r²SCAN": 529.74, "PBEsol": 530.04}, {"member": "a dangling bond on N, backed by three Ga, with O in place of the N (built at H167 and N4), 1.2 Å into the GaN from interface 2: O286, added, with bonds to three Ga", "HSE06": 529.17, "r²SCAN": 529.73, "PBEsol": 530.04}], "agreement": {"margin": 0.1, "all methods": {"on_each_member's_sign": {"agree": 2, "disagree": 0}, "on_each_pair's_order": {"agree": 0, "disagree": 0, "too_close_to_tell": 1}}, "r²SCAN against HSE06": {"on_each_member's_sign": {"agree": 2, "disagree": 0}, "on_each_pair's_order": {"agree": 0, "disagree": 0, "too_close_to_tell": 1}, "mean_difference": 0.56, "mean_absolute_difference_as_percent_of_the_mean_size": 0.1, "mean_absolute_difference_in_changes_between_members_as_percent_of_their_mean_size": null}, "PBEsol against HSE06": {"on_each_member's_sign": {"agree": 2, "disagree": 0}, "on_each_pair's_order": {"agree": 0, "disagree": 0, "too_close_to_tell": 1}, "mean_difference": 0.865, "mean_absolute_difference_as_percent_of_the_mean_size": 0.2, "mean_absolute_difference_in_changes_between_members_as_percent_of_their_mean_size": null}}}]}